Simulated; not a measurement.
{"formula": "Cs2AuBr5", "space_group": "I4mm", "property": "band gap", "method": {"name": "HSE06, without phonons or spin–orbit coupling, but for the values that name the coupling", "program": "dft", "known_error": "In our one test on a compound with trivalent Cu, Ag or Au, the mixed-valent AgO, HSE06's gap was a few tenths of an eV narrower than the measured one, though it often overstates other metals' gaps between d levels."}, "notes": ["HSE06's band edges were sought on its k-mesh, at points where the ground state's bands lie at or near their edges, and where its own levels pointed to a narrower gap. So a place that symmetry doesn't fix is usually taken from those bands, and is only rough.", "The change that spin–orbit coupling makes to the gap is from HSE06 made self-consistent with it.", "Coordinates of k are in the reciprocal axes of the conventional cell."], "caution": "The crystal's structure or ground state is in some doubt; see the notes after the results.", "values": {"band_gap_eV": 1.52, "gap_type": "indirect", "valence_top_at": "Γ", "conduction_bottom_at": "zone-boundary point k = (0.5, 0.5, 0.5)", "least_direct_gap_eV": 1.76, "least_direct_gap_at": "near k = (0.2, 0.2, 0)", "band_gap_with_spin_orbit_eV": 1.44, "least_direct_gap_with_spin_orbit_eV": 1.66}, "structure": {"cell": {"a": 7.593, "c": 10.306}, "sites": [["Cs", "4b", 0, 0.5, 0], ["Au", "2a", 0, 0, 0.2349], ["Br", "2a", 0, 0, 0.9361], ["Br", "8c", 0.2304, 0.2304, 0.2535]], "relaxed_in": "r²SCAN+rVV10", "starting_structure": "a calculated one from the Alexandria database"}, "ground_state": {"method": "r²SCAN+rVV10", "program": "dft", "energy_above_hull_meV_per_atom": 18, "band_gap_eV": 1.03, "band_gap_with_spin_orbit_eV": 0.95, "magnetic_order": "none"}, "notes_on_the_results": {"notes": ["In hindsight, the test on AgO probably shows no error of HSE06's.", "The remaining notes are on the crystal's structure and ground state.", "The crystal's relaxation moved far from the starting structure."]}, "run_times": {"this_property": ["HSE06 single point with band energies, 2 runs (8 atoms): 12 s (16 k-points, bands at 3 k-points) and 27 s (75 k-points, bands at 4 k-points) on 16 vCPUs (AMD EPYC).", "HSE06+SOC single point with band energies (8 atoms, 16 k-points, bands at 3 k-points): 77 s on 16 vCPUs (AMD EPYC).", "Together these used 31 vCPU-minutes."]}}